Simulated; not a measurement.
{"formula": "C9H8MnO8", "space_group": "P-1", "property": "altermagnetism and spin splitting", "method": {"name": "r²SCAN+rVV10", "program": "dft", "known_error": "Its classing of a given order agreed with a second analysis for all 137 antiferromagnets in our tests, so it is as sure as the calculated order and structure."}, "notes": ["The remaining notes are on the crystal's structure and ground state.", "Without a U, the gap in r²SCAN+rVV10 of a compound with moments on an open d shell can be several times too narrow.", "r²SCAN+rVV10 can choose the wrong magnetic order, or give one to a crystal that really has none."], "structure": {"cell": {"a": 6.254, "b": 7.275, "c": 10.69, "alpha": 91.67, "beta": 99.17, "gamma": 100.49}, "sites": [["Mn", "2i", 0.2344, 0.377, 0.4189], ["H", "2i", 0.1861, 0.5522, 0.9008], ["H", "2i", 0.2577, 0.8928, 0.9556], ["H", "2i", 0.2553, 0.9584, 0.3203], ["H", "2i", 0.3288, 0.7382, 0.2031], ["H", "2i", 0.3488, 0.1201, 0.1419], ["H", "2i", 0.3366, 0.7137, 0.5768], ["H", "2i", 0.3995, 0.7508, 0.442], ["H", "2i", 0.5103, 0.969, 0.3186], ["C", "2i", 0.106, 0.3569, 0.6796], ["C", "2i", 0.1185, 0.9488, 0.7149], ["C", "2i", 0.1585, 0.2837, 0.8079], ["C", "2i", 0.1774, 0.0964, 0.8227], ["C", "2i", 0.2018, 0.408, 0.9139], ["C", "2i", 0.2442, 0.0379, 0.9435], ["C", "2i", 0.2706, 0.3498, 0.0342], ["C", "2i", 0.2928, 0.1638, 0.0484], ["C", "2i", 0.3242, 0.4831, 0.1464], ["O", "2i", 0.0193, 0.5, 0.6722], ["O", "2i", 0.0857, 0.1083, 0.3252], ["O", "2i", 0.1583, 0.2714, 0.5881], ["O", "2i", 0.2704, 0.8821, 0.679], ["O", "2i", 0.2987, 0.6537, 0.122], ["O", "2i", 0.3688, 0.8791, 0.3199], ["O", "2i", 0.3896, 0.4369, 0.2542], ["O", "2i", 0.4105, 0.6634, 0.5122]], "relaxed_in": "r²SCAN+rVV10", "starting_structure": "a measured one from the Crystallography Open Database"}, "values": {"is_altermagnet": false, "largest_spin_moment_within_a_sphere_μB": 4.14}, "ground_state": {"method": "r²SCAN+rVV10", "program": "dft", "energy_above_hull_meV_per_atom": 119, "magnetic_order": "antiferromagnetic"}, "notes_on_the_results": {"notes": ["In the calculated order, spins are opposed in all of the Mn–Mn pairs at 3.61 Å and in all at 4.26 Å. The real crystal's pattern can be another.", "It isn't an altermagnet, since an inversion takes one spin's atoms to the other's, which makes the two spins' bands the same at every k-point. None of the orders that were searched is one."]}}